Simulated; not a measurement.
{"formula": "CsNaBaBr4", "space_group": "P2_1/m", "property": "relaxed structure and formation energy", "method": {"name": "r²SCAN+rVV10", "program": "dft"}, "notes": ["A learned potential took the relaxation's first steps, and DFT finished it. No distortion of lower symmetry was looked for, except any that an order of spins or orbitals brings, so the crystal may be unstable against one.", "The hull is built from a list of measured and predicted phases of these elements, in the same method. Most of those were relaxed by a learned potential and then loosely by DFT, which in a few left the potential's cell as it was.", "A label such as Br1 counts that element's sites, in the structure's order.", "The formation energy is relative to bcc Cs, bcc Na, bcc Ba and solid Br₂.", "Our list of phases has no other structure of this formula, so none was compared.", "The gap of a halide in r²SCAN+rVV10 is typically 25 to 35% too narrow, by our tests."], "values": {"formation_energy_eV_per_atom": -2.099, "energy_above_hull_meV_per_atom": 103, "cohesive_energy_eV_per_atom": 3.54, "band_gap_eV": 4.53, "gap_is_direct": true, "least_direct_gap_eV": 4.53, "density_g_per_cm3": 3.83, "volume_Å3_per_atom": 38.0, "magnetic_order": "none", "dimensions_of_bonding": 3, "is_polar": false, "nearest_neighbours_Å": {"Na–Br": 2.69, "Ba–Br": 3.24, "Cs–Br": 3.49}, "neighbours": {"Cs": "8 Br at 3.49 to 3.96 Å", "Na": "4 Br (1 at 2.69 and 3 at 2.72 Å) [NaBr₄ tetrahedron, angles 91 to 120°]", "Ba": "8 Br (6 at 3.24 to 3.29 and 2 at 4.05 Å) and 1 Na at 3.93 Å", "Br1": "1 Na at 2.69 Å, 1 Ba at 3.26 Å and 3 Cs (1 at 3.54 and 2 at 3.96 Å)", "Br2": "1 Na at 2.72 Å, 3 Ba (1 at 3.25 and 2 at 4.05 Å) and 1 Cs at 3.49 Å", "Br3": "1 Na at 2.72 Å, 2 Ba at 3.24 and 3.29 Å and 2 Cs at 3.73 and 3.95 Å"}, "lowest_mixture_of_other_formulas": [{"formula": "CsBa2Br5", "space_group": "P2_1/c", "share_of_atoms": 0.571, "formation_energy_eV_per_atom": -2.438, "structure_is_from": "the Materials Project"}, {"formula": "NaBr", "space_group": "Fm-3m", "share_of_atoms": 0.286, "formation_energy_eV_per_atom": -1.8, "structure_is_from": "the Materials Project"}, {"formula": "CsBr", "space_group": "Pm-3m", "share_of_atoms": 0.143, "formation_energy_eV_per_atom": -2.06, "structure_is_from": "the Materials Project"}], "energy_above_that_mixture_meV_per_atom": 103}, "structure": {"cell": {"a": 7.723, "b": 7.421, "c": 9.852, "beta": 109.61}, "sites": [["Cs", "2e", 0.2511, 0.25, 0.4432], ["Na", "2e", 0.7305, 0.25, 0.8074], ["Ba", "2e", 0.2702, 0.25, 0.9433], ["Br", "2e", 0.9364, 0.25, 0.6343], ["Br", "2e", 0.9498, 0.25, 0.0889], ["Br", "4f", 0.4738, 0.5116, 0.7802]], "relaxed_in": "r²SCAN+rVV10", "before_relaxation": {"source": "a calculated one from the Alexandria database", "space_group": "P2_1/m", "cell": {"a": 8.08, "b": 7.781, "c": 10.153, "beta": 109.74}, "sites": [["Cs", "2e", 0.2292, 0.25, 0.445], ["Na", "2e", 0.7404, 0.25, 0.8173], ["Ba", "2e", 0.2827, 0.25, 0.9471], ["Br", "2e", 0.9506, 0.25, 0.6514], ["Br", "2e", 0.977, 0.25, 0.0883], ["Br", "4f", 0.4837, 0.5049, 0.7881]]}}, "notes_on_the_results": {"notes": ["Through its 4 Br, Na shares edges with 4 Ba. Through its 8 Br, Ba shares edges with 4 Na and 4 Ba, and corners with 2 Ba. That count leaves out Cs.", "No moments survive from a start with parallel spins.", "The band gap is direct, at Γ."], "on_the_method": {"known_error": "On compounds with a large volume per atom in our tests, it missed measured formation enthalpies by 0.06 eV per atom and volumes by 1.7% on average. Its competing phases and elements may have used any of our builds. Put on one zero, their energies agreed within 0.13 meV per atom in nine of ten, but about one magnetic run in fifty ended in another state."}}, "run_times": {"relaxation_and_ground_state": ["The learned potential PET-MAD, first guess at the structure, which DFT may not use (14 atoms): 15 s on 4 vCPUs (AMD EPYC).", "r²SCAN+rVV10 single point (14 atoms, 3×3×3 k-mesh, spin-polarised): 5 s on 16 vCPUs (AMD EPYC).", "r²SCAN+rVV10 relaxation, 2 runs (14 atoms): 12 s (3×3×3 k-mesh, 6 steps) and 17 s (72 k-points, 2 steps) on 16 vCPUs (Intel Xeon).", "r²SCAN+rVV10 single point with band energies (14 atoms, 3×3×3 k-mesh, bands at 55 k-points): 20 s on 16 vCPUs (Intel Xeon).", "r²SCAN+rVV10 single point with band energies (14 atoms, 3×3×3 k-mesh, bands at 5 k-points): 12 s on 4 vCPUs (Intel Xeon).", "Together these used 16 vCPU-minutes."]}}